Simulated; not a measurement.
{"formula": "NpCl4", "space_group": "C2/m", "property": "relaxed structure and formation energy", "method": {"name": "r²SCAN+rVV10", "program": "dft", "known_error": "On compounds of Pa to Cm in our tests, with or without rVV10, it missed over 50 measured formation enthalpies by 0.07 to 0.08 eV per atom and 147 volumes by 2.2% on average."}, "notes": ["A learned potential took the relaxation's first steps, and DFT finished it. No distortion of lower symmetry was looked for, except any that an order of spins or orbitals brings, so the crystal may be unstable against one.", "The values with spin–orbit coupling rest on a further run, with no atom moved and the spins started along c. All the others leave it out. With Pa to Cm we haven't tested the coupling's effect on the formation energy against measurement, and it can differ much between functionals and between programs.", "The hull is built from a list of measured and predicted phases of these elements, in the same method. Most of those were relaxed by a learned potential and then loosely by DFT, which in a few left the potential's cell as it was.", "In our tests the cohesive energies of Th to Cm missed by up to 1 eV per atom.", "A label such as Cl1 counts that element's sites, in the structure's order.", "The formation energy is relative to α-Np and Cl₂ molecules.", "A partly filled 5f shell has several states in r²SCAN, and a calculation can end in one that is up to 0.1 eV per atom above the lowest, with another gap and another ranking of the magnetic orders.", "The moments on neptunium are the spins alone, without the orbital moment, which opposes the spin and is usually as large or larger. The real moments on neptunium, and their order, may be quite different, or they may vanish.", "Neptunium has no stable isotope, so this crystal is radioactive.", "r²SCAN+rVV10 can choose the wrong magnetic order, or give one to a crystal that really has none."], "caution": "Some of these results are doubtful; see the notes after them.", "structure": {"cell": {"a": 10.815, "b": 8.303, "c": 6.18, "beta": 105.73}, "sites": [["Np", "4i", 0.2016, 0, 0.4606], ["Cl", "4i", 0.069, 0, 0.768], ["Cl", "4i", 0.3638, 0, 0.2437], ["Cl", "8j", 0.1439, 0.2929, 0.2567]], "relaxed_in": "r²SCAN+rVV10", "before_relaxation": {"source": "a guess, made by putting other elements into another crystal's structure, and relaxing or resizing it with learned potentials", "space_group": "C2/m", "cell": {"a": 10.742, "b": 8.418, "c": 7.056, "beta": 94.09}, "sites": [["Np", "4i", 0.1956, 0, 0.4454], ["Cl", "4i", 0.0477, 0, 0.734], ["Cl", "4i", 0.3201, 0, 0.1632], ["Cl", "8j", 0.1392, 0.3089, 0.3524]]}}, "values": {"formation_energy_eV_per_atom": -2.177, "energy_above_hull_meV_per_atom": 9, "cohesive_energy_eV_per_atom": 4.21, "band_gap_eV": 1.17, "gap_is_direct": false, "least_direct_gap_eV": 1.25, "density_g_per_cm3": 4.71, "volume_Å3_per_atom": 26.71, "magnetic_order": "ferromagnetic", "kind_of_order_is_decided_in_this_method": false, "net_moment_μB_per_formula_unit": 3.0, "formation_energy_with_spin_orbit_eV_per_atom": -2.171, "band_gap_with_spin_orbit_eV": 1.11, "dimensions_of_bonding": 2, "is_polar": false, "nearest_neighbours_Å": {"Np–Cl": 2.48}, "neighbours": {"Np": "7 Cl at 2.48 to 2.88 Å", "Cl1": "2 Np at 2.67 and 2.88 Å (109° apart)", "Cl2": "1 Np at 2.48 Å", "Cl3": "2 Np at 2.69 and 2.73 Å (104° apart)"}, "lowest_mixture_of_other_formulas": [{"formula": "NpCl3", "space_group": "P6_3/m", "share_of_atoms": 0.533, "formation_energy_eV_per_atom": -2.533, "structure_is_from": "the Materials Project"}, {"formula": "NpCl6", "space_group": "P-3m1", "share_of_atoms": 0.467, "formation_energy_eV_per_atom": -1.637, "structure_is_by_analogy": true}], "energy_above_that_mixture_meV_per_atom": -62}, "measured": ["Measured on NpCl4 (I41/amd): density 4.95 g/cm³.", "Measured on NpCl4 (ThCl4 type, body-centred tetragonal, I41/amd): density 4.92 g/cm³ (X-ray density, X-ray diffraction).", "Measured on NpCl4 (tetragonal, I41/amd): formation enthalpy -992 kJ/mol, or -2.06 eV/atom (298 K).", "Measured on NpCl4 (I41/amd): formation enthalpy -236 kcal/mol (298 K).", "Measured on NpCl4 (ThCl4 type, I41/amd): formation enthalpy -238 kcal/mol (298 K).", "Measured on NpCl4 (I41/amd): volume 25.38 Å³/atom (diffraction)."], "notes_on_the_results": {"notes": ["The crystal's relaxation moved far from the starting structure.", "Through its 7 Cl, Np shares edges with 3 Np.", "The strongest bonds, judged by their lengths, form layers, and the shortest contact between those is Cl–Cl at 3.52 Å.", "The crystal lies 9 meV per atom above another structure of this formula, one built by analogy with a form of ThCl₄, in space group I4_1/a. That structure has a formation energy of −2.186 eV per atom and 24.9 Å³ per atom, and is listed with 10 atoms in its primitive cell. On its own mesh of k-points, that structure's gap is 1.2 eV in r²SCAN+rVV10 (a full calculation may find another magnetic order, and a gap that differs by about 1 eV).", "Another structure of this formula, a measured one (COD 4031207) in space group I4_1/amd, lies 5 meV per atom below the crystal, which counts as a tie, and its volume is about 4% smaller.", "The magnetic order is undecided, since the lowest states are too close to rank with confidence.", "The band gap is indirect, from a point near k = (0.33, 0, 0.44) to the zone-boundary point k = (1, 0, 0). Both edges of the gap belong to the majority spin. The least direct gap within one spin lies at the zone-boundary point k = (1, 0, −0.5). r²SCAN puts the filled 5f levels of neptunium too high and the empty ones too low, so the real gap may be much wider than r²SCAN's, as it was by 1.5 to 2 eV in our tests of three dioxides. Here k is in the reciprocal axes of the conventional cell."]}, "run_times": {"relaxation_and_ground_state": ["The learned potential PET-OMat, first guess at the structure, which DFT may not use (10 atoms): 13 s on 4 vCPUs (AMD EPYC).", "r²SCAN+rVV10 single point, 9 runs (10 atoms): from 31 s (45 k-points, light settings) to 2.5 min (4×4×4 k-mesh, spin-polarised, light settings) on 4 vCPUs (Intel Xeon), summing to 15 min.", "r²SCAN+rVV10 single point, 17 runs (spin-polarised, light settings): from 20 s (20 atoms, 25 k-points) to 79 s (20 atoms, 45 k-points) on 16 vCPUs, summing to 12 min.", "r²SCAN+rVV10 relaxation, 6 runs (spin-polarised): from 45 s (10 atoms, 144 k-points, 2 steps) to 8.4 min (40 atoms, 48 k-points, 4 steps) on 16 vCPUs, summing to 21 min.", "r²SCAN+rVV10 single point with band energies, 3 runs (10 atoms, spin-polarised): from 35 s (192 k-points, bands at 27 k-points) to 1.9 min (192 k-points, bands at 84 k-points) on 16 vCPUs, summing to 3.1 min.", "r²SCAN+rVV10+SOC single point with band energies (10 atoms, 30 k-points, bands at 17 k-points): 1.9 min on 16 vCPUs (Intel Xeon).", "Together these used 11 vCPU-hours."]}}